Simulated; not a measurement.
{"formula": "BaBiSe3", "space_group": "C2/m", "property": "refractive index and optical absorption", "method": {"name": "r²SCAN with spin–orbit coupling, by independent particles, with the shift that would give HSE06's gap without the coupling, and without excitons, local fields or phonons", "program": "dft", "known_error": "In our tests it missed 15 measured gaps of compounds of Tl, Pb or Bi by 0.4 eV on average, mostly too low, and eight refractive indices were 4% too high."}, "notes": ["Each transition is smeared by 0.1 eV, which limits how well an onset is placed.", "Local fields, which are strong in a molecule or a molecular ion, would lower the index most along its bonds, and can halve the birefringence.", "The remaining notes are on the crystal's structure and ground state.", "Without spin–orbit coupling, the gap in r²SCAN+rVV10 of a compound of Pb, Bi or Po can be far wider than the real one, as it is in PbTe and Bi₂Te₃.", "With spin–orbit coupling a gap in r²SCAN+rVV10 is usually too narrow, so it needn't be nearer the real one than the gap without."], "caution": "Some of these results are doubtful; see the notes after them.", "values": {"refractive_index_at_long_wavelengths": 3.4, "electronic_permittivity": 11.8, "refractive_index_at_589_nm": 3.28, "refractive_index_at_589_nm_by_polarisation": {"along b": 2.11, "nearly perpendicular to the bc plane": 3.71, "at 6° from c": 4.01}, "birefringence_at_long_wavelengths": 0.957, "birefringence_at_589_nm": 1.907, "abbe_number": null, "onset_of_direct_absorption_at_1_per_μm_eV": 1.12, "onset_above_band_gap_eV": 0.06, "onset_of_direct_absorption_at_10_per_μm_eV": 1.32, "direct_absorption_at_589_nm_per_μm": 26, "efficiency_of_an_ideal_solar_cell_0.5_μm_thick_by_direct_absorption_percent": 30.8}, "structure": {"cell": {"a": 15.384, "b": 5.85, "c": 8.028, "beta": 111.49}, "sites": [["Ba", "4i", 0.1132, 0, 0.3294], ["Bi", "4i", 0.3412, 0, 0.1103], ["Se", "4i", 0.1382, 0, 0.9246], ["Se", "4i", 0.3378, 0, 0.4386], ["Se", "4i", 0.4592, 0, 0.8389]], "relaxed_in": "r²SCAN+rVV10", "starting_structure": "a calculated one from the Alexandria database"}, "ground_state": {"method": "r²SCAN+rVV10", "program": "dft", "energy_above_hull_meV_per_atom": 112, "magnetic_order": "none"}, "notes_on_the_results": {"notes": ["Every transition is moved up by 0.20 eV, which without the coupling would make the least direct gap 1.46 eV, as in HSE06. The coupling narrows r²SCAN's least direct gap by 0.35 eV, to 0.92 eV, which the shift makes 1.12 eV. It narrows r²SCAN's band gap by 0.33 eV, and the same change turns the 1.38 eV in HSE06 into 1.05 eV.", "Some polarisation reaches 1 per μm at 1.12 eV, and at 1.27 eV all of them do, a spread of 0.15 eV. The first polarisation lies along b and the last perpendicular to the bc plane, 90° apart.", "Up to 8 eV, the mean ε₂, smoothed by 0.1 eV, has peaks of 11 at 1.5 eV and 11 at 2.6 eV.", "Light of 589 nm lies above the direct gap, so the index there is the real part of a complex one, which we haven't tested and which can change fast with the wavelength. The mean index rises by 0.0485 from 656 to 486 nm, for an Abbe number of 47.0, which doesn't count, since the crystal absorbs at or near those wavelengths.", "The mean indices, the absorption, its onsets and the efficiency are from n and k averaged over the three principal polarisations, whose permittivities are the eigenvalues of the complex tensor. The electronic permittivity is the mean of those eigenvalues in the static limit, and so needn't be the mean index squared. At 589 nm the three polarisations have indices of 2.11, 3.86 and 3.87, and coefficients 4πk/λ of 50, 12 and 17 per μm. The principal polarisations aren't all linear here, so their indices differ from those of linear ones, which give the birefringence. The onsets that are given for single polarisations are for linear ones, which needn't be these. Where the polarisations differ much, a real film or powder can be far from their mean, depending on its grains' size and orientation. Strong transitions at lower photon energies push at least one polarisation's ε₁ near or below zero there. Local fields and those transitions' lifetimes would move and weaken that resonance, so the values at this wavelength are only rough.", "Sunlight (AM1.5G) offers 45.5 mA/cm² above the band gap of 1.05 eV, of which a film 500 nm thick on a mirror, with no reflection at its front, absorbs 43.9 by direct transitions. With only the radiative loss of a perfect absorber with that gap, a film's efficiency would be 30.8%.", "Without the coupling, by the same functional and shift, absorption would reach 1 per μm at 1.46 eV, which is 0.08 eV above its band gap of 1.38 eV; the spread between polarisations would be 0.54 eV; at 589 nm the absorption would be 29 per μm and the index 3.81; a film's efficiency would be 30.2%.", "The remaining notes are on the crystal's structure and ground state.", "The crystal lies 112 meV per atom above another structure of this formula, one from Alexandria in space group P2_12_12_1."]}, "run_times": {"this_property": ["r²SCAN single point, 2 runs (10 atoms): 14 s (36 k-points) and 28 s (135 k-points) on 4 vCPUs (Intel Xeon).", "r²SCAN single point with band energies, 4 runs (10 atoms, 36 k-points): from 12 s (bands at 65 k-points) to 16 s (bands at 90 k-points) on 16 vCPUs (Intel Xeon), summing to 56 s.", "r²SCAN single point with band energies (10 atoms, 36 k-points, bands at 15 k-points): 15 s on 4 vCPUs (Intel Xeon).", "HSE06 single point with band energies (10 atoms, 48 k-points, bands at 4 k-points): 46 s on 16 vCPUs (Intel Xeon).", "r²SCAN+SOC single point with band energies (10 atoms, 36 k-points, with a search for the band edges over many further k-points): 59 s on 16 vCPUs (Intel Xeon).", "r²SCAN+SOC single point with independent-particle optics (10 atoms, 100 k-points, 800-point k-mesh for the optics, 282 bands): 20 min on 16 vCPUs (Intel Xeon).", "r²SCAN single point with independent-particle optics (10 atoms, 100 k-points, 800-point k-mesh for the optics, 141 bands): 55 s on 16 vCPUs (Intel Xeon).", "r²SCAN single point with independent-particle optics (10 atoms, 60 k-points, 141 bands, k·p interpolation between the k-points): 2.1 min on 4 vCPUs (Intel Xeon).", "Together these used 6.5 vCPU-hours."]}}